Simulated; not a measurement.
{"series": "A free film of polar orthorhombic (Pca2₁) ZrO2 with (001) faces, 2 layers of cations thick, at its crystal's own lattice, with both faces ended alike", "what_changes": "the ending", "about": "These values are gathered from the members' own records, and the series may have further members that aren't given here. A pair of members is compared in the methods that have both. The methods disagree on it if two put it in opposite orders, each by more than any stated margin, and it's otherwise too close to tell if one is within that margin. Signs are counted likewise. A percentage is null where the mean size is within the margin. Agreement between methods doesn't show that they're right.", "quantities": [{"quantity": "the film's gap, in eV", "methods_and_checks": [{"for": ["bare"], "about": "Single points, in VASP unless another code is named, on r²SCAN+rVV10 structures that the learned potential PET-MAD searched, at 0 K with static nuclei. One-shot HSE06 is HSE06's energy and levels on r²SCAN+rVV10's orbitals, without self-consistency. The crystals' ionisation energies in HSE06, one-shot or self-consistent, against 9 from photoemission on oxides and GaN: 7% off on average (our mark is 10%), and 3 are too large in size; the changes between them are 71% off (mark 50%), and 24 of 27 go the right way. This missed our marks. A search with twice the effort, from another seed, found a lower form, by over 0.02 J/m², in 0 of 40 bare films that keep their phase. The largest gain was 0.00 J/m², or 0% of their mean surface energy. The records give the forms so found, but a film with no such start may have missed as much. One-shot gaps are wider than self-consistent ones by 10% in TiO2, 32% in CeO2, and within 5% of them in our other compounds that had both."}, {"for": ["2 × (H2O taken up) on each face"], "about": "Single points, in VASP unless another code is named, on r²SCAN+rVV10 structures that the learned potential PET-MAD searched, at 0 K with static nuclei. One-shot HSE06 is HSE06's energy and levels on r²SCAN+rVV10's orbitals, without self-consistency. The crystals' ionisation energies in HSE06, one-shot or self-consistent, against 9 from photoemission on oxides and GaN: 7% off on average (our mark is 10%), and 3 are too large in size; the changes between them are 71% off (mark 50%), and 24 of 27 go the right way. This missed our marks. A search with twice the effort, from another seed, found a lower form, by over 0.02 J/m², in 3 of 34 films with an ending or moved ions that keep their phase. The largest gain was 0.09 J/m², or 8% of their mean surface energy. The records give the forms so found, but a film with no such start may have missed as much. With hydrogen on the faces, the levels depend on which of several nearly tied arrangements is lowest. In 33 of our first 94 watered films with several forms, those within 0.1 eV of each other differed by over 0.5 eV in the vacuum's step, and by up to 1.9 eV, or 30% of an ionisation energy. One-shot gaps are wider than self-consistent ones by 10% in TiO2, 32% in CeO2, and within 5% of them in our other compounds that had both."}, {"for": ["2 × (O replaced by 2 F) on each face"], "about": "Single points, in VASP unless another code is named, on r²SCAN+rVV10 structures that the learned potential PET-MAD searched, at 0 K with static nuclei. One-shot HSE06 is HSE06's energy and levels on r²SCAN+rVV10's orbitals, without self-consistency. The crystals' ionisation energies in HSE06, one-shot or self-consistent, against 9 from photoemission on oxides and GaN: 7% off on average (our mark is 10%), and 3 are too large in size; the changes between them are 71% off (mark 50%), and 24 of 27 go the right way. This missed our marks. A search with twice the effort, from another seed, found a lower form, by over 0.02 J/m², in 3 of 34 films with an ending or moved ions that keep their phase. The largest gain was 0.09 J/m², or 8% of their mean surface energy. The records give the forms so found, but a film with no such start may have missed as much. One-shot gaps are wider than self-consistent ones by 10% in TiO2, 32% in CeO2, and within 5% of them in our other compounds that had both."}], "members": [{"member": "bare", "note": "It has left its phase, as it was cut.", "r²SCAN+rVV10": 4.41, "one-shot HSE06": 5.62, "HSE06": 5.51}, {"member": "2 × (H2O taken up) on each face", "note": "A film that we count as having left this phase is 0.11 J/m² lower in r²SCAN+rVV10. Its faces have over 11 μC/cm² of uncancelled charge. Any faces with which it leaves its phase are passed over, so its faces needn't be those that it has at other thicknesses. Its polar shift is only rough, and can be off by up to 40% of the crystal's. It's taken from its middle cations' bonded anions alone, as the film is too thin or too rearranged for their whole cages.", "r²SCAN+rVV10": 4.44, "one-shot HSE06": 5.7, "HSE06": 5.56}, {"member": "2 × (O replaced by 2 F) on each face", "note": "It has left its phase, as it was cut.", "r²SCAN+rVV10": 4.76, "one-shot HSE06": 6.02, "HSE06": 5.92}], "agreement": {"margin": 0.05, "all methods": {"on_each_member's_sign": {"agree": 3, "disagree": 0}, "on_each_pair's_order": {"agree": 2, "disagree": 0, "too_close_to_tell": 1}}, "one-shot HSE06 against r²SCAN+rVV10": {"on_each_member's_sign": {"agree": 3, "disagree": 0}, "on_each_pair's_order": {"agree": 2, "disagree": 0, "too_close_to_tell": 1}, "mean_difference": 1.24, "mean_absolute_difference_as_percent_of_the_mean_size": 27.4, "mean_absolute_difference_in_changes_between_members_as_percent_of_their_mean_size": 14.3}, "HSE06 against r²SCAN+rVV10": {"on_each_member's_sign": {"agree": 3, "disagree": 0}, "on_each_pair's_order": {"agree": 2, "disagree": 0, "too_close_to_tell": 1}, "mean_difference": 1.13, "mean_absolute_difference_as_percent_of_the_mean_size": 24.8, "mean_absolute_difference_in_changes_between_members_as_percent_of_their_mean_size": 17.1}}}, {"quantity": "the vacuum's level beside the polarisation's negative face, over that beside its positive one, in eV", "methods_and_checks": [{"for": ["bare"], "about": "Single points, in VASP unless another code is named, on r²SCAN+rVV10 structures that the learned potential PET-MAD searched, at 0 K with static nuclei. One-shot HSE06 is HSE06's energy and levels on r²SCAN+rVV10's orbitals, without self-consistency. It hasn't been checked against measurements. A search with twice the effort, from another seed, found a lower form, by over 0.02 J/m², in 0 of 40 bare films that keep their phase. The largest gain was 0.00 J/m², or 0% of their mean surface energy. The records give the forms so found, but a film with no such start may have missed as much."}, {"for": ["2 × (H2O taken up) on each face"], "about": "Single points, in VASP unless another code is named, on r²SCAN+rVV10 structures that the learned potential PET-MAD searched, at 0 K with static nuclei. One-shot HSE06 is HSE06's energy and levels on r²SCAN+rVV10's orbitals, without self-consistency. It hasn't been checked against measurements. A search with twice the effort, from another seed, found a lower form, by over 0.02 J/m², in 3 of 34 films with an ending or moved ions that keep their phase. The largest gain was 0.09 J/m², or 8% of their mean surface energy. The records give the forms so found, but a film with no such start may have missed as much. With hydrogen on the faces, the levels depend on which of several nearly tied arrangements is lowest. In 33 of our first 94 watered films with several forms, those within 0.1 eV of each other differed by over 0.5 eV in the vacuum's step, and by up to 1.9 eV, or 30% of an ionisation energy."}, {"for": ["2 × (O replaced by 2 F) on each face"], "about": "Single points, in VASP unless another code is named, on r²SCAN+rVV10 structures that the learned potential PET-MAD searched, at 0 K with static nuclei. One-shot HSE06 is HSE06's energy and levels on r²SCAN+rVV10's orbitals, without self-consistency. It hasn't been checked against measurements. A search with twice the effort, from another seed, found a lower form, by over 0.02 J/m², in 3 of 34 films with an ending or moved ions that keep their phase. The largest gain was 0.09 J/m², or 8% of their mean surface energy. The records give the forms so found, but a film with no such start may have missed as much."}], "members": [{"member": "bare", "note": "It has left its phase, as it was cut.", "r²SCAN+rVV10": 0.0, "r²SCAN": 0.0, "PBEsol": 0.0, "LDA": 0.0}, {"member": "2 × (H2O taken up) on each face", "note": "A film that we count as having left this phase is 0.11 J/m² lower in r²SCAN+rVV10. Its faces have over 11 μC/cm² of uncancelled charge. Any faces with which it leaves its phase are passed over, so its faces needn't be those that it has at other thicknesses. Its polar shift is only rough, and can be off by up to 40% of the crystal's. It's taken from its middle cations' bonded anions alone, as the film is too thin or too rearranged for their whole cages.", "r²SCAN+rVV10": 0.26, "r²SCAN": 0.26, "PBEsol": 0.2, "LDA": 0.2}, {"member": "2 × (O replaced by 2 F) on each face", "note": "It has left its phase, as it was cut.", "r²SCAN+rVV10": 0.0, "r²SCAN": 0.0, "PBEsol": 0.0, "LDA": 0.0}], "agreement": {"margin": 0.05, "all methods": {"on_each_member's_sign": {"agree": 1, "disagree": 0, "too_close_to_tell": 2}, "on_each_pair's_order": {"agree": 2, "disagree": 0, "too_close_to_tell": 1}}, "r²SCAN against r²SCAN+rVV10": {"on_each_member's_sign": {"agree": 1, "disagree": 0, "too_close_to_tell": 2}, "on_each_pair's_order": {"agree": 2, "disagree": 0, "too_close_to_tell": 1}, "mean_difference": 0.0, "mean_absolute_difference_as_percent_of_the_mean_size": 0.0, "mean_absolute_difference_in_changes_between_members_as_percent_of_their_mean_size": 0.0}, "PBEsol against r²SCAN+rVV10": {"on_each_member's_sign": {"agree": 1, "disagree": 0, "too_close_to_tell": 2}, "on_each_pair's_order": {"agree": 2, "disagree": 0, "too_close_to_tell": 1}, "mean_difference": -0.02, "mean_absolute_difference_as_percent_of_the_mean_size": 23.1, "mean_absolute_difference_in_changes_between_members_as_percent_of_their_mean_size": 23.1}, "LDA against r²SCAN+rVV10": {"on_each_member's_sign": {"agree": 1, "disagree": 0, "too_close_to_tell": 2}, "on_each_pair's_order": {"agree": 2, "disagree": 0, "too_close_to_tell": 1}, "mean_difference": -0.02, "mean_absolute_difference_as_percent_of_the_mean_size": 23.1, "mean_absolute_difference_in_changes_between_members_as_percent_of_their_mean_size": 23.1}}}]}